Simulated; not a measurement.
{"material": "Nb₂Se on Ge(111)", "family": "metallic compounds on silicon and germanium", "design": {"semiconductor": "Ge", "face": "(111)", "contact": "Nb2Se"}, "name": "Nb₂Se on Ge(111)", "semiconductor": "Ge", "semiconductor_face": "(111)", "contact": "Nb2Se", "contact_structure": "relaxed from COD 2106860", "contact_space_group": "C2/m", "spin": "none, so any magnetic order is left out", "terminating_element": null, "segregated_element": null, "method": "Periodic cells of alternating semiconductor and contact, each with two interfaces and its own orientation of the contact, which takes the strain. The learned potential PET-MAD chose each cell's endings and arrangement. Our DFT code then relaxed all but the semiconductor's middle in r²SCAN (PAW, 480 eV). A barrier joins r²SCAN's Fermi level to the bulk's HSE06 band edges through the electrostatic potential in that middle, with spin–orbit coupling in the valence edge. It and the interface energy are means of the cell's two interfaces. The interface energy is against the bulk semiconductor and the strained contact, whose strain energy is the learned potential's, at the chemical potentials given, which are in the middle of any range that is left free, and against the pure element for any added atoms. That with no reservoir has each cell at the potentials that favour it least, of those that the two crystals allow. A relaxation has settled once its forces are under 0.12 eV/Å and the next step promises under 0.03 eV, or once they are under 0.35 eV/Å and two steps have gained under 0.03 eV.", "check_against_measurements": {"summary": "This method failed its comparison with measurements on such contacts. Against published barriers of 12 compound contacts on Si and Ge, half of them sputtered nitrides and most with one reading, it was 0.30 eV off (root mean square). The difference between two contacts was 0.36 eV off, which is worse than the 0.26 eV of predicting none, and had the right sign in only 7 of 18 pairs that differ by 0.2 eV or more. Three of the nitrides, including the worst miss, had an amorphous layer at the interface, which the calculation lacks, but it fails without them too. SiGe and interface energies are unchecked. So these values are this method's, and aren't known to be a real contact's.", "properties": {}}, "known_limit": "In the comparison with measurements, six of the seven contacts on Ge whose electron barriers were calculated under 0.35 eV measure 0.49 to 0.60 eV. So a low calculated electron barrier on Ge, or a high one for holes, is probably not a real contact's.", "notes": ["every interface is clean and at 0 K; the search lets the outer 3 to 4 Å of each crystal mix, which for a reactive metal can take up most or all of the contact, as that may be only 11 Å thick", "the search is short and can miss the lowest arrangement, and the barriers have no image lowering or band bending", "the k-mesh is shifted to leave out the zone's centre, so states at a band's very edge aren't sampled; a negative barrier means that the Fermi level lies in the band, and its size is rough", "VASP supplied the band edges' small steps from the k-mesh to the true extrema, and the spin–orbit shift"], "caution": "Some of these results are doubtful; see the notes after them.", "electron_barrier_eV": 0.71, "hole_barrier_eV": -0.06, "hse06_band_gap_eV": 0.65, "interface_energy_J_per_m2": 0.2, "interface_energy_with_no_reservoir_J_per_m2": 1.12, "values_are": "means over the cells", "cells_without_a_result": 0, "barrier_standard_error_eV": 0.08, "barrier_standard_error_is": "from the 0.14 eV by which such a contact's cells usually scatter", "chemical_potentials_against_the_elements_eV": {"Ge": 0.0, "Nb": -0.47, "Se": -0.93}, "cells": [{"contact_face": "(001)", "contact_strains_percent": [1.2, -0.0], "area_angstrom2": 97.6, "formula": "Ge112Nb40Se32", "electron_barrier_eV": 0.64, "hole_barrier_eV": 0.01, "interface_energy_J_per_m2": 0.33, "rough_electron_barriers_at_the_semiconductors_upper_and_lower_faces_from_the_field_in_its_middle_eV": [0.51, 0.77], "k_mesh": [4, 2, 1], "largest_force_eV_per_angstrom": 0.089, "relaxation_settled": true, "thickest_mixed_layer_angstrom": 0.0, "contact_atoms": 72, "contact_atoms_over_3.6_angstrom_from_the_semiconductors": 50, "structure_from_the_learned_potential": {"lattice_angstrom": [[0.0, 6.951, 0.0], [-14.047, -3.476, 0.0], [6.183, -1.558, 41.13]], "species": ["Se", "Se", "Se", "Se", "Nb", "Nb", "Nb", "Nb", "Nb", "Nb", "Nb", "Nb", "Se", "Se", "Se", "Se", "Se", "Se", "Se", "Se", "Ge", "Ge", "Ge", "Ge", "Ge", "Ge", "Ge", "Ge", "Ge", "Ge", "Ge", "Ge", "Ge", "Ge", "Ge", "Ge", "Ge", "Ge", "Ge", "Ge", "Ge", "Ge", "Ge", "Ge", "Ge", "Ge", "Ge", "Ge", "Ge", "Ge", "Ge", "Ge", "Ge", "Ge", "Ge", "Ge", "Ge", "Ge", "Ge", "Ge", "Ge", "Ge", "Ge", "Ge", "Ge", "Ge", "Ge", "Ge", "Ge", "Ge", "Ge", "Ge", "Ge", "Ge", "Ge", "Ge", "Ge", "Ge", "Ge", "Ge", "Ge", "Ge", "Ge", "Ge", "Ge", "Ge", "Ge", "Ge", "Ge", "Ge", "Ge", "Ge", "Ge", "Ge", "Ge", "Ge", "Ge", "Ge", "Ge", "Ge", "Ge", "Ge", "Ge", "Ge", "Ge", "Ge", "Ge", "Ge", "Ge", "Ge", "Ge", "Ge", "Ge", "Ge", "Ge", "Ge", "Ge", "Ge", "Ge", "Ge", "Ge", "Ge", "Ge", "Ge", "Ge", "Ge", "Ge", "Ge", "Ge", "Ge", "Ge", "Ge", "Se", "Se", "Se", "Se", "Se", "Se", "Se", "Se", "Nb", "Nb", "Nb", "Nb", "Nb", "Nb", "Nb", "Nb", "Se", "Se", "Se", "Se", "Se", "Se", "Se", "Se", "Nb", "Nb", "Nb", "Nb", "Nb", "Nb", "Nb", "Nb", "Nb", "Nb", "Nb", "Nb", "Nb", "Nb", "Nb", "Nb", "Nb", "Nb", "Nb", "Nb", "Nb", "Nb", "Nb", "Nb", "Se", "Se", "Se", "Se"], "cartesian_positions_angstrom": [[-3.581, 5.277, -17.248], [-10.57, 0.044, -17.219], [-3.583, 1.795, -17.238], [-10.641, 3.526, -17.174], [-5.549, 3.55, -17.096], [-5.543, 0.053, -17.047], [-12.584, -1.645, -16.993], [-12.56, 1.745, -16.99], [-11.395, 0.116, -14.814], [-4.52, 5.285, -14.818], [-4.344, 1.854, -14.762], [-11.474, 3.301, -14.69], [-6.338, 3.499, -14.637], [-13.461, 1.671, -14.584], [-6.34, 0.185, -14.584], [-13.224, -1.705, -14.355], [-2.591, 3.612, -14.363], [-9.441, 1.794, -14.224], [-2.54, -0.068, -14.132], [-9.656, -1.73, -14.07], [-5.753, -1.309, -12.106], [-11.997, 2.528, -12.074], [-4.209, 2.147, -12.039], [-14.033, -1.118, -11.924], [-8.237, 2.212, -11.882], [-2.091, 6.02, -11.831], [-9.952, -1.242, -11.74], [-2.169, 3.509, -11.401], [-11.993, 0.138, -11.23], [-7.847, -0.12, -11.169], [-6.107, 3.396, -11.157], [-14.014, -3.433, -11.059], [-4.097, 0.023, -10.872], [-10.103, 3.43, -10.856], [-1.996, 3.496, -8.798], [-12.031, 0.04, -8.715], [-7.976, -0.02, -8.676], [-6.038, 3.45, -8.672], [-0.01, 0.02, -8.605], [-4.018, -0.015, -8.478], [-10.018, 3.476, -8.464], [-0.012, 4.633, -7.818], [-4.002, 4.583, -7.801], [-2.005, 1.214, -7.794], [-10.004, 1.124, -7.792], [-12.05, -2.276, -7.789], [-7.986, 4.641, -7.766], [-6.029, 1.164, -7.761], [-8.027, 4.634, -5.325], [-4.013, 4.634, -5.325], [-6.02, 1.158, -5.325], [0.0, 4.634, -5.325], [-2.007, 1.158, -5.325], [-10.033, 1.158, -5.325], [-12.04, -2.317, -5.325], [-6.02, -1.158, -4.506], [-2.007, 5.793, -4.506], [-4.013, 2.317, -4.506], [-12.04, 2.317, -4.506], [0.0, 2.317, -4.506], [-8.027, 2.317, -4.506], [-10.033, -1.158, -4.506], [-6.02, -1.158, -2.048], [-2.007, 5.793, -2.048], [-4.013, 2.317, -2.048], [-12.04, 2.317, -2.048], [0.0, 2.317, -2.048], [-8.027, 2.317, -2.048], [-10.033, -1.158, -2.048], [-4.013, 0.0, -1.229], [0.0, 6.951, -1.229], [-2.007, 3.476, -1.229], [-10.033, 3.476, -1.229], [-12.04, 0.0, -1.229], [-6.02, 3.476, -1.229], [-8.027, 0.0, -1.229], [-4.013, 0.0, 1.229], [0.0, 6.951, 1.229], [-2.007, 3.476, 1.229], [-10.033, 3.476, 1.229], [-12.04, 0.0, 1.229], [-6.02, 3.476, 1.229], [-8.027, 0.0, 1.229], [-2.007, 1.158, 2.048], [-12.04, -2.317, 2.048], [0.0, 4.634, 2.048], [-8.027, 4.634, 2.048], [-10.033, 1.158, 2.048], [-4.013, 4.634, 2.048], [-6.02, 1.158, 2.048], [-2.007, 1.158, 4.506], [-12.04, -2.317, 4.506], [0.0, 4.634, 4.506], [-8.027, 4.634, 4.506], [-10.033, 1.158, 4.506], [-4.013, 4.634, 4.506], [-6.02, 1.158, 4.506], [0.0, 2.317, 5.325], [-10.033, -1.158, 5.325], [-12.04, 2.317, 5.325], [-6.02, -1.158, 5.325], [-8.027, 2.317, 5.325], [-2.007, 5.793, 5.325], [-4.013, 2.317, 5.325], [-10.084, -1.153, 7.766], [-8.017, 2.342, 7.769], [-12.051, 2.287, 7.774], [-6.014, -1.195, 7.785], [-2.024, 5.764, 7.798], [-0.007, 2.367, 7.808], [-4.015, 2.327, 7.819], [-8.045, 0.0, 8.455], [-14.05, -3.457, 8.514], [-10.056, 3.475, 8.559], [-4.028, -0.004, 8.622], [-6.028, 3.456, 8.73], [-12.034, 0.006, 8.746], [-2.021, 3.471, 8.755], [-7.955, 0.042, 10.846], [-14.026, 3.434, 10.925], [-10.057, 3.501, 10.999], [-4.083, -0.001, 11.081], [-6.05, 3.362, 11.253], [-12.004, 0.094, 11.285], [-1.933, 3.505, 11.296], [-8.086, 4.73, 11.739], [-1.974, 1.047, 11.824], [-12.08, -2.337, 11.864], [-9.828, 1.242, 11.89], [-4.055, 4.652, 11.986], [-6.112, 0.99, 12.102], [-13.996, 1.31, 12.124], [-8.668, -1.556, 13.99], [-1.838, 0.313, 14.163], [-8.884, 1.848, 14.21], [-12.267, 3.747, 14.336], [-5.115, 5.37, 14.45], [-1.906, 3.688, 14.522], [-12.132, 0.206, 14.666], [-4.921, 2.035, 14.644], [-6.849, 0.343, 14.734], [-0.024, 5.351, 14.824], [-6.964, 3.602, 14.861], [-0.038, 2.041, 15.006], [-5.816, 5.377, 17.041], [-5.836, 1.987, 17.056], [-12.857, 3.748, 17.094], [-12.866, 0.22, 17.156], [-7.756, 0.207, 17.208], [-7.836, 3.694, 17.25], [-0.763, 5.462, 17.305], [-0.814, 1.97, 17.387], [-3.826, 3.699, 17.627], [-10.864, 1.979, 17.581], [-3.856, 0.208, 17.615], [-10.846, -1.506, 17.598], [-1.492, 3.728, 19.265], [-8.494, 1.94, 19.227], [-1.49, 0.215, 19.258], [-8.489, -1.506, 19.223], [-6.069, 3.701, 19.436], [-13.072, 2.0, 19.458], [-6.072, 0.21, 19.442], [-13.064, -1.522, 19.456], [-10.825, 0.238, 19.6], [-3.84, 1.955, 19.617], [-10.811, 3.704, 19.596], [-3.843, 5.437, 19.622], [-8.399, 3.703, 21.581], [-1.397, 5.452, 21.579], [-8.394, 0.234, 21.582], [-1.39, 1.981, 21.573], [-13.188, 0.251, 21.725], [-6.166, 1.98, 21.75], [-13.186, -3.242, 21.719], [-6.172, -1.522, 21.756], [-3.741, 3.694, 21.965], [-10.732, 1.977, 21.939], [-3.732, 0.246, 21.959], [-10.735, -1.502, 21.936], [-1.373, 3.716, 23.567], [-8.368, 1.969, 23.59], [-1.358, 0.241, 23.556], [-8.401, -1.514, 23.578]]}, "structure_relaxed_in_r2scan": {"lattice_angstrom": [[0.0, 6.951, 0.0], [-14.047, -3.476, 0.0], [6.142, -1.535, 41.088]], "species": ["Se", "Se", "Se", "Se", "Nb", "Nb", "Nb", "Nb", "Nb", "Nb", "Nb", "Nb", "Se", "Se", "Se", "Se", "Se", "Se", "Se", "Se", "Ge", "Ge", "Ge", "Ge", "Ge", "Ge", "Ge", "Ge", "Ge", "Ge", "Ge", "Ge", "Ge", "Ge", "Ge", "Ge", "Ge", "Ge", "Ge", "Ge", "Ge", "Ge", "Ge", "Ge", "Ge", "Ge", "Ge", "Ge", "Ge", "Ge", "Ge", "Ge", "Ge", "Ge", "Ge", "Ge", "Ge", "Ge", "Ge", "Ge", "Ge", "Ge", "Ge", "Ge", "Ge", "Ge", "Ge", "Ge", "Ge", "Ge", "Ge", "Ge", "Ge", "Ge", "Ge", "Ge", "Ge", "Ge", "Ge", "Ge", "Ge", "Ge", "Ge", "Ge", "Ge", "Ge", "Ge", "Ge", "Ge", "Ge", "Ge", "Ge", "Ge", "Ge", "Ge", "Ge", "Ge", "Ge", "Ge", "Ge", "Ge", "Ge", "Ge", "Ge", "Ge", "Ge", "Ge", "Ge", "Ge", "Ge", "Ge", "Ge", "Ge", "Ge", "Ge", "Ge", "Ge", "Ge", "Ge", "Ge", "Ge", "Ge", "Ge", "Ge", "Ge", "Ge", "Ge", "Ge", "Ge", "Ge", "Ge", "Ge", "Se", "Se", "Se", "Se", "Se", "Se", "Se", "Se", "Nb", "Nb", "Nb", "Nb", "Nb", "Nb", "Nb", "Nb", "Se", "Se", "Se", "Se", "Se", "Se", "Se", "Se", "Nb", "Nb", "Nb", "Nb", "Nb", "Nb", "Nb", "Nb", "Nb", "Nb", "Nb", "Nb", "Nb", "Nb", "Nb", "Nb", "Nb", "Nb", "Nb", "Nb", "Nb", "Nb", "Nb", "Nb", "Se", "Se", "Se", "Se"], "cartesian_positions_angstrom": [[-3.553, 5.254, -17.244], [-10.556, 0.005, -17.228], [-3.551, 1.78, -17.254], [-10.608, 3.51, -17.194], [-5.533, 3.532, -17.122], [-5.515, 0.035, -17.088], [-12.567, -1.689, -16.952], [-12.524, 1.73, -16.981], [-11.44, -0.004, -14.826], [-4.544, 5.286, -14.776], [-4.344, 1.831, -14.767], [-11.496, 3.338, -14.68], [-6.321, 3.483, -14.641], [-13.414, 1.638, -14.564], [-6.348, 0.165, -14.637], [-13.281, -1.746, -14.304], [-2.61, 3.586, -14.346], [-9.497, 1.782, -14.185], [-2.54, -0.072, -14.105], [-9.647, -1.733, -14.042], [-5.727, -1.323, -12.085], [-11.991, 2.608, -12.042], [-4.238, 2.153, -12.041], [-14.055, -1.08, -11.832], [-8.225, 2.228, -11.783], [-2.099, 6.016, -11.77], [-9.955, -1.197, -11.693], [-2.2, 3.513, -11.357], [-12.006, 0.195, -11.208], [-7.812, -0.13, -11.183], [-6.098, 3.418, -11.103], [-14.022, -3.416, -11.039], [-4.104, 0.031, -10.849], [-10.102, 3.469, -10.833], [-2.012, 3.499, -8.756], [-12.041, 0.055, -8.682], [-7.98, -0.007, -8.672], [-6.056, 3.456, -8.625], [-0.014, 0.028, -8.58], [-4.022, 0.003, -8.459], [-10.019, 3.486, -8.438], [-0.024, 4.636, -7.817], [-4.014, 4.598, -7.799], [-2.006, 1.21, -7.785], [-10.005, 1.127, -7.794], [-12.057, -2.273, -7.79], [-7.998, 4.654, -7.76], [-6.038, 1.162, -7.754], [-8.027, 4.634, -5.325], [-4.013, 4.634, -5.325], [-6.02, 1.158, -5.325], [0.0, 4.634, -5.325], [-2.007, 1.158, -5.325], [-10.033, 1.158, -5.325], [-12.04, -2.317, -5.325], [-6.02, -1.158, -4.506], [-2.007, 5.793, -4.506], [-4.013, 2.317, -4.506], [-12.04, 2.317, -4.506], [0.0, 2.317, -4.506], [-8.027, 2.317, -4.506], [-10.033, -1.158, -4.506], [-6.02, -1.158, -2.048], [-2.007, 5.793, -2.048], [-4.013, 2.317, -2.048], [-12.04, 2.317, -2.048], [0.0, 2.317, -2.048], [-8.027, 2.317, -2.048], [-10.033, -1.158, -2.048], [-4.013, 0.0, -1.229], [0.0, 6.951, -1.229], [-2.007, 3.476, -1.229], [-10.033, 3.476, -1.229], [-12.04, 0.0, -1.229], [-6.02, 3.476, -1.229], [-8.027, 0.0, -1.229], [-4.013, 0.0, 1.229], [0.0, 6.951, 1.229], [-2.007, 3.476, 1.229], [-10.033, 3.476, 1.229], [-12.04, 0.0, 1.229], [-6.02, 3.476, 1.229], [-8.027, 0.0, 1.229], [-2.007, 1.158, 2.048], [-12.04, -2.317, 2.048], [0.0, 4.634, 2.048], [-8.027, 4.634, 2.048], [-10.033, 1.158, 2.048], [-4.013, 4.634, 2.048], [-6.02, 1.158, 2.048], [-2.007, 1.158, 4.506], [-12.04, -2.317, 4.506], [0.0, 4.634, 4.506], [-8.027, 4.634, 4.506], [-10.033, 1.158, 4.506], [-4.013, 4.634, 4.506], [-6.02, 1.158, 4.506], [0.0, 2.317, 5.325], [-10.033, -1.158, 5.325], [-12.04, 2.317, 5.325], [-6.02, -1.158, 5.325], [-8.027, 2.317, 5.325], [-2.007, 5.793, 5.325], [-4.013, 2.317, 5.325], [-10.073, -1.155, 7.762], [-8.006, 2.338, 7.765], [-12.034, 2.288, 7.775], [-6.003, -1.197, 7.786], [-2.012, 5.763, 7.794], [0.007, 2.361, 7.805], [-3.995, 2.322, 7.817], [-8.039, -0.009, 8.433], [-14.034, -3.462, 8.49], [-10.038, 3.47, 8.54], [-4.013, -0.015, 8.601], [-6.008, 3.442, 8.7], [-12.019, -0.004, 8.723], [-2.003, 3.463, 8.728], [-7.938, 0.029, 10.82], [-14.017, 3.434, 10.902], [-10.02, 3.493, 10.987], [-4.06, -0.003, 11.065], [-6.026, 3.314, 11.235], [-11.988, 0.102, 11.281], [-1.895, 3.501, 11.279], [-8.051, 4.715, 11.698], [-1.955, 1.048, 11.797], [-12.05, -2.343, 11.779], [-9.791, 1.226, 11.858], [-4.027, 4.625, 11.893], [-6.096, 0.926, 12.081], [-13.976, 1.327, 12.123], [-8.645, -1.596, 13.966], [-1.862, 0.309, 14.153], [-8.855, 1.808, 14.177], [-12.261, 3.748, 14.252], [-5.032, 5.375, 14.394], [-1.878, 3.688, 14.485], [-12.149, 0.209, 14.636], [-4.925, 2.027, 14.634], [-6.797, 0.291, 14.707], [-0.014, 5.376, 14.795], [-6.892, 3.668, 14.862], [-0.022, 2.005, 14.985], [-5.829, 5.398, 16.99], [-5.87, 1.961, 17.028], [-12.88, 3.752, 17.044], [-12.907, 0.213, 17.11], [-7.795, 0.191, 17.217], [-7.838, 3.698, 17.251], [-0.797, 5.466, 17.296], [-0.853, 1.964, 17.358], [-3.86, 3.698, 17.615], [-10.886, 1.977, 17.57], [-3.867, 0.209, 17.613], [-10.866, -1.509, 17.579], [-1.478, 3.735, 19.258], [-8.477, 1.946, 19.243], [-1.472, 0.218, 19.269], [-8.474, -1.517, 19.252], [-6.096, 3.698, 19.44], [-13.101, 1.99, 19.435], [-6.099, 0.207, 19.439], [-13.098, -1.519, 19.434], [-10.856, 0.229, 19.572], [-3.861, 1.956, 19.601], [-10.84, 3.696, 19.577], [-3.85, 5.434, 19.611], [-8.42, 3.699, 21.54], [-1.391, 5.456, 21.526], [-8.412, 0.229, 21.546], [-1.393, 1.979, 21.516], [-13.184, 0.241, 21.667], [-6.176, 1.965, 21.703], [-13.184, -3.239, 21.664], [-6.174, -1.525, 21.704], [-3.785, 3.691, 21.882], [-10.783, 1.973, 21.849], [-3.784, 0.242, 21.894], [-10.789, -1.506, 21.852], [-1.395, 3.718, 23.504], [-8.389, 1.96, 23.542], [-1.392, 0.242, 23.507], [-8.405, -1.517, 23.537]]}}, {"contact_face": "(001)", "contact_strains_percent": [5.4, -4.1], "area_angstrom2": 97.6, "formula": "Ge112Nb40Se32", "electron_barrier_eV": 0.77, "hole_barrier_eV": -0.11, "interface_energy_J_per_m2": 0.11, "k_mesh": [4, 2, 1], "largest_force_eV_per_angstrom": 0.052, "relaxation_settled": true, "thickest_mixed_layer_angstrom": 0.0, "contact_atoms": 72, "contact_atoms_over_3.6_angstrom_from_the_semiconductors": 48, "structure_from_the_learned_potential": {"lattice_angstrom": [[0.0, 6.951, 0.0], [-14.047, -3.476, 0.0], [5.612, 3.412, 41.23]], "species": ["Se", "Se", "Se", "Se", "Nb", "Nb", "Nb", "Nb", "Nb", "Nb", "Nb", "Nb", "Se", "Se", "Se", "Se", "Se", "Se", "Se", "Se", "Ge", "Ge", "Ge", "Ge", "Ge", "Ge", "Ge", "Ge", "Ge", "Ge", "Ge", "Ge", "Ge", "Ge", "Ge", "Ge", "Ge", "Ge", "Ge", "Ge", "Ge", "Ge", "Ge", "Ge", "Ge", "Ge", "Ge", "Ge", "Ge", "Ge", "Ge", "Ge", "Ge", "Ge", "Ge", "Ge", "Ge", "Ge", "Ge", "Ge", "Ge", "Ge", "Ge", "Ge", "Ge", "Ge", "Ge", "Ge", "Ge", "Ge", "Ge", "Ge", "Ge", "Ge", "Ge", "Ge", "Ge", "Ge", "Ge", "Ge", "Ge", "Ge", "Ge", "Ge", "Ge", "Ge", "Ge", "Ge", "Ge", "Ge", "Ge", "Ge", "Ge", "Ge", "Ge", "Ge", "Ge", "Ge", "Ge", "Ge", "Ge", "Ge", "Ge", "Ge", "Ge", "Ge", "Ge", "Ge", "Ge", "Ge", "Ge", "Ge", "Ge", "Ge", "Ge", "Ge", "Ge", "Ge", "Ge", "Ge", "Ge", "Ge", "Ge", "Ge", "Ge", "Ge", "Ge", "Ge", "Ge", "Ge", "Ge", "Ge", "Se", "Se", "Se", "Se", "Se", "Se", "Se", "Se", "Nb", "Nb", "Nb", "Nb", "Nb", "Nb", "Nb", "Nb", "Se", "Se", "Se", "Se", "Se", "Se", "Se", "Se", "Nb", "Nb", "Nb", "Nb", "Nb", "Nb", "Nb", "Nb", "Nb", "Nb", "Nb", "Nb", "Nb", "Nb", "Nb", "Nb", "Nb", "Nb", "Nb", "Nb", "Nb", "Nb", "Nb", "Nb", "Se", "Se", "Se", "Se"], "cartesian_positions_angstrom": [[-13.147, -1.385, -17.314], [-9.618, -2.224, -17.287], [-6.1, 3.858, -17.212], [-2.584, 3.066, -17.166], [-10.925, 0.042, -17.132], [-0.319, 4.418, -17.128], [-7.385, -0.826, -17.119], [-3.914, 5.305, -17.072], [-12.792, -0.621, -14.925], [-9.577, -1.499, -14.785], [-2.339, 4.217, -14.777], [-5.88, 4.84, -14.762], [-3.758, -0.593, -14.743], [-14.001, 1.705, -14.696], [-7.358, -0.026, -14.686], [-10.692, 0.808, -14.649], [-11.692, 4.067, -14.28], [-8.003, 3.333, -14.149], [-1.032, 1.916, -14.043], [-4.378, 2.757, -14.032], [-2.037, 5.583, -12.163], [-9.893, -1.136, -12.102], [-5.964, -1.255, -12.095], [-11.953, 2.565, -11.974], [-0.096, 2.268, -11.825], [-8.002, 2.469, -11.812], [-4.058, 2.293, -11.659], [-11.963, 0.067, -11.355], [-7.933, 0.023, -11.205], [-3.98, -0.134, -11.177], [-0.076, 6.848, -11.145], [-9.987, 3.636, -10.975], [-2.025, 3.478, -10.919], [-6.012, 3.554, -10.903], [-12.038, 0.01, -8.785], [-8.0, 0.034, -8.708], [-4.004, -0.019, -8.69], [-0.008, 6.921, -8.662], [-10.031, 3.488, -8.553], [-1.998, 3.458, -8.506], [-6.027, 3.479, -8.498], [-12.061, -2.293, -7.82], [-10.032, 1.139, -7.819], [-14.009, 1.146, -7.791], [-6.003, 1.136, -7.781], [-2.01, 1.116, -7.781], [-8.031, 4.685, -7.772], [-4.007, 4.65, -7.758], [-8.027, 4.634, -5.325], [-4.013, 4.634, -5.325], [-6.02, 1.158, -5.325], [0.0, 4.634, -5.325], [-2.007, 1.158, -5.325], [-10.033, 1.158, -5.325], [-12.04, -2.317, -5.325], [-6.02, -1.158, -4.506], [-2.007, 5.793, -4.506], [-4.013, 2.317, -4.506], [-12.04, 2.317, -4.506], [0.0, 2.317, -4.506], [-8.027, 2.317, -4.506], [-10.033, -1.158, -4.506], [-6.02, -1.158, -2.048], [-2.007, 5.793, -2.048], [-4.013, 2.317, -2.048], [-12.04, 2.317, -2.048], [0.0, 2.317, -2.048], [-8.027, 2.317, -2.048], [-10.033, -1.158, -2.048], [-4.013, 0.0, -1.229], [0.0, 6.951, -1.229], [-2.007, 3.476, -1.229], [-10.033, 3.476, -1.229], [-12.04, 0.0, -1.229], [-6.02, 3.476, -1.229], [-8.027, 0.0, -1.229], [-4.013, 0.0, 1.229], [0.0, 6.951, 1.229], [-2.007, 3.476, 1.229], [-10.033, 3.476, 1.229], [-12.04, 0.0, 1.229], [-6.02, 3.476, 1.229], [-8.027, 0.0, 1.229], [-2.007, 1.158, 2.048], [-12.04, -2.317, 2.048], [0.0, 4.634, 2.048], [-8.027, 4.634, 2.048], [-10.033, 1.158, 2.048], [-4.013, 4.634, 2.048], [-6.02, 1.158, 2.048], [-2.007, 1.158, 4.506], [-12.04, -2.317, 4.506], [0.0, 4.634, 4.506], [-8.027, 4.634, 4.506], [-10.033, 1.158, 4.506], [-4.013, 4.634, 4.506], [-6.02, 1.158, 4.506], [0.0, 2.317, 5.325], [-10.033, -1.158, 5.325], [-12.04, 2.317, 5.325], [-6.02, -1.158, 5.325], [-8.027, 2.317, 5.325], [-2.007, 5.793, 5.325], [-4.013, 2.317, 5.325], [-14.053, -1.17, 7.756], [-10.028, -1.206, 7.771], [-12.056, 2.344, 7.782], [-2.003, 5.839, 7.781], [-4.052, 2.331, 7.79], [-6.0, -1.182, 7.818], [-8.028, 2.339, 7.82], [-12.033, -0.0, 8.497], [-2.016, 3.495, 8.502], [-8.029, -0.011, 8.553], [-4.006, 0.032, 8.661], [-0.009, 0.023, 8.689], [-10.06, 3.446, 8.71], [-6.022, 3.467, 8.785], [-12.046, -0.071, 10.901], [-1.987, 3.469, 10.914], [-8.071, -0.15, 10.975], [-3.938, 0.105, 11.143], [-0.037, 0.139, 11.175], [-10.13, 3.461, 11.207], [-6.098, 3.414, 11.35], [-14.005, 1.186, 11.652], [-10.059, 1.014, 11.812], [-3.918, 4.682, 11.815], [-6.104, 0.917, 11.973], [-12.102, -2.211, 12.091], [-8.166, 4.621, 12.099], [-1.98, 1.369, 12.165], [-13.678, 0.728, 14.027], [-2.978, 5.037, 14.03], [-10.053, 0.144, 14.149], [-6.362, -0.583, 14.274], [-7.367, 2.678, 14.645], [-10.701, 3.519, 14.679], [-4.061, 1.784, 14.687], [-0.262, 0.596, 14.738], [-12.196, -1.355, 14.758], [-1.672, 2.744, 14.774], [-8.478, -1.966, 14.782], [-5.27, 4.109, 14.924], [-0.11, 1.644, 17.07], [-3.703, 2.532, 17.124], [-7.145, 3.43, 17.133], [-10.682, 4.299, 17.118], [-1.438, 3.892, 17.16], [-11.97, -0.38, 17.207], [-8.45, -1.248, 17.284], [-4.924, 4.864, 17.314], [-12.904, 2.834, 17.65], [-2.385, 0.235, 17.632], [-5.932, 1.12, 17.653], [-9.409, 2.008, 17.636], [-13.545, 0.643, 19.257], [-2.979, 4.983, 19.259], [-6.533, -1.081, 19.288], [-10.043, -0.213, 19.269], [-12.379, -2.012, 19.47], [-1.841, 2.323, 19.457], [-5.358, 3.186, 19.48], [-8.886, 4.074, 19.488], [-0.64, 6.729, 19.597], [-4.151, 0.638, 19.592], [-7.694, 1.523, 19.618], [-11.187, 2.391, 19.611], [-11.818, 0.166, 21.629], [-1.27, 4.503, 21.614], [-4.764, 5.372, 21.607], [-8.306, -0.695, 21.636], [-0.08, 1.953, 21.759], [-3.574, 2.818, 21.74], [-7.1, 3.706, 21.749], [-10.618, -2.381, 21.77], [-12.959, 2.769, 21.97], [-2.415, 0.15, 21.955], [-5.926, 1.018, 21.94], [-9.478, 1.905, 21.966], [-13.601, 0.582, 23.574], [-3.05, 4.882, 23.586], [-6.526, -1.182, 23.571], [-10.074, -0.292, 23.592]]}, "structure_relaxed_in_r2scan": {"lattice_angstrom": [[0.0, 6.951, 0.0], [-14.047, -3.476, 0.0], [5.658, 3.478, 41.177]], "species": ["Se", "Se", "Se", "Se", "Nb", "Nb", "Nb", "Nb", "Nb", "Nb", "Nb", "Nb", "Se", "Se", "Se", "Se", "Se", "Se", "Se", "Se", "Ge", "Ge", "Ge", "Ge", "Ge", "Ge", "Ge", "Ge", "Ge", "Ge", "Ge", "Ge", "Ge", "Ge", "Ge", "Ge", "Ge", "Ge", "Ge", "Ge", "Ge", "Ge", "Ge", "Ge", "Ge", "Ge", "Ge", "Ge", "Ge", "Ge", "Ge", "Ge", "Ge", "Ge", "Ge", "Ge", "Ge", "Ge", "Ge", "Ge", "Ge", "Ge", "Ge", "Ge", "Ge", "Ge", "Ge", "Ge", "Ge", "Ge", "Ge", "Ge", "Ge", "Ge", "Ge", "Ge", "Ge", "Ge", "Ge", "Ge", "Ge", "Ge", "Ge", "Ge", "Ge", "Ge", "Ge", "Ge", "Ge", "Ge", "Ge", "Ge", "Ge", "Ge", "Ge", "Ge", "Ge", "Ge", "Ge", "Ge", "Ge", "Ge", "Ge", "Ge", "Ge", "Ge", "Ge", "Ge", "Ge", "Ge", "Ge", "Ge", "Ge", "Ge", "Ge", "Ge", "Ge", "Ge", "Ge", "Ge", "Ge", "Ge", "Ge", "Ge", "Ge", "Ge", "Ge", "Ge", "Ge", "Ge", "Ge", "Ge", "Se", "Se", "Se", "Se", "Se", "Se", "Se", "Se", "Nb", "Nb", "Nb", "Nb", "Nb", "Nb", "Nb", "Nb", "Se", "Se", "Se", "Se", "Se", "Se", "Se", "Se", "Nb", "Nb", "Nb", "Nb", "Nb", "Nb", "Nb", "Nb", "Nb", "Nb", "Nb", "Nb", "Nb", "Nb", "Nb", "Nb", "Nb", "Nb", "Nb", "Nb", "Nb", "Nb", "Nb", "Nb", "Se", "Se", "Se", "Se"], "cartesian_positions_angstrom": [[-13.19, -1.414, -17.313], [-9.647, -2.265, -17.291], [-6.139, 3.838, -17.221], [-2.606, 3.066, -17.174], [-10.957, 0.016, -17.111], [-0.314, 4.409, -17.103], [-7.432, -0.846, -17.086], [-3.961, 5.301, -17.057], [-12.907, -0.565, -14.925], [-9.544, -1.505, -14.786], [-2.379, 4.261, -14.723], [-5.944, 4.87, -14.724], [-3.811, -0.584, -14.724], [-14.046, 1.756, -14.672], [-7.393, -0.001, -14.642], [-10.748, 0.758, -14.617], [-11.713, 4.103, -14.259], [-8.021, 3.326, -14.111], [-1.069, 1.938, -13.987], [-4.399, 2.805, -13.991], [-2.063, 5.596, -12.15], [-9.871, -1.128, -12.096], [-5.967, -1.257, -12.074], [-11.983, 2.565, -11.834], [-0.108, 2.3, -11.756], [-7.996, 2.454, -11.744], [-4.054, 2.311, -11.608], [-11.936, 0.058, -11.328], [-7.923, 0.006, -11.164], [-3.992, -0.124, -11.157], [-0.128, 6.865, -11.137], [-9.975, 3.644, -10.965], [-2.038, 3.512, -10.884], [-6.016, 3.559, -10.872], [-12.032, 0.03, -8.745], [-7.998, 0.046, -8.675], [-4.007, -0.007, -8.666], [-0.014, 6.93, -8.64], [-10.039, 3.499, -8.533], [-2.007, 3.466, -8.476], [-6.029, 3.483, -8.468], [-12.067, -2.289, -7.821], [-10.026, 1.149, -7.815], [-14.016, 1.151, -7.789], [-6.001, 1.139, -7.773], [-2.015, 1.123, -7.777], [-8.034, 4.686, -7.769], [-4.013, 4.656, -7.75], [-8.027, 4.634, -5.325], [-4.013, 4.634, -5.325], [-6.02, 1.158, -5.325], [0.0, 4.634, -5.325], [-2.007, 1.158, -5.325], [-10.033, 1.158, -5.325], [-12.04, -2.317, -5.325], [-6.02, -1.158, -4.506], [-2.007, 5.793, -4.506], [-4.013, 2.317, -4.506], [-12.04, 2.317, -4.506], [0.0, 2.317, -4.506], [-8.027, 2.317, -4.506], [-10.033, -1.158, -4.506], [-6.02, -1.158, -2.048], [-2.007, 5.793, -2.048], [-4.013, 2.317, -2.048], [-12.04, 2.317, -2.048], [0.0, 2.317, -2.048], [-8.027, 2.317, -2.048], [-10.033, -1.158, -2.048], [-4.013, 0.0, -1.229], [0.0, 6.951, -1.229], [-2.007, 3.476, -1.229], [-10.033, 3.476, -1.229], [-12.04, 0.0, -1.229], [-6.02, 3.476, -1.229], [-8.027, 0.0, -1.229], [-4.013, 0.0, 1.229], [0.0, 6.951, 1.229], [-2.007, 3.476, 1.229], [-10.033, 3.476, 1.229], [-12.04, 0.0, 1.229], [-6.02, 3.476, 1.229], [-8.027, 0.0, 1.229], [-2.007, 1.158, 2.048], [-12.04, -2.317, 2.048], [0.0, 4.634, 2.048], [-8.027, 4.634, 2.048], [-10.033, 1.158, 2.048], [-4.013, 4.634, 2.048], [-6.02, 1.158, 2.048], [-2.007, 1.158, 4.506], [-12.04, -2.317, 4.506], [0.0, 4.634, 4.506], [-8.027, 4.634, 4.506], [-10.033, 1.158, 4.506], [-4.013, 4.634, 4.506], [-6.02, 1.158, 4.506], [0.0, 2.317, 5.325], [-10.033, -1.158, 5.325], [-12.04, 2.317, 5.325], [-6.02, -1.158, 5.325], [-8.027, 2.317, 5.325], [-2.007, 5.793, 5.325], [-4.013, 2.317, 5.325], [-14.05, -1.183, 7.75], [-10.029, -1.213, 7.77], [-12.062, 2.334, 7.774], [-2.002, 5.826, 7.778], [-4.047, 2.323, 7.789], [-5.996, -1.188, 7.821], [-8.037, 2.324, 7.816], [-12.034, -0.01, 8.471], [-2.009, 3.483, 8.478], [-8.024, -0.026, 8.536], [-4.003, 0.019, 8.642], [-0.01, 0.004, 8.668], [-10.066, 3.427, 8.677], [-6.03, 3.444, 8.744], [-12.05, -0.087, 10.875], [-1.982, 3.436, 10.886], [-8.092, -0.172, 10.969], [-3.892, 0.082, 11.14], [-0.029, 0.121, 11.158], [-10.144, 3.466, 11.167], [-6.13, 3.417, 11.326], [-14.013, 1.161, 11.611], [-10.071, 1.017, 11.751], [-3.912, 4.647, 11.759], [-6.084, 0.912, 11.833], [-12.101, -2.223, 12.077], [-8.194, 4.599, 12.098], [-1.959, 1.351, 12.151], [-13.675, 0.661, 13.994], [-2.958, 5.004, 13.994], [-10.051, 0.138, 14.116], [-6.358, -0.642, 14.266], [-7.325, 2.706, 14.62], [-10.681, 3.469, 14.644], [-4.027, 1.707, 14.674], [-0.218, 0.575, 14.724], [-12.133, -1.404, 14.728], [-1.65, 2.681, 14.727], [-8.528, -1.981, 14.789], [-5.165, 4.027, 14.931], [-0.073, 1.632, 17.061], [-3.716, 2.523, 17.109], [-7.121, 3.44, 17.117], [-10.647, 4.304, 17.09], [-1.425, 3.868, 17.18], [-11.94, -0.381, 17.225], [-8.431, -1.23, 17.296], [-4.888, 4.869, 17.32], [-12.873, 2.838, 17.638], [-2.349, 0.239, 17.632], [-5.918, 1.125, 17.633], [-9.384, 2.017, 17.628], [-13.536, 0.641, 19.269], [-2.96, 4.975, 19.268], [-6.532, -1.075, 19.292], [-10.031, -0.21, 19.288], [-12.36, -1.988, 19.461], [-1.815, 2.34, 19.456], [-5.346, 3.209, 19.473], [-8.863, 4.098, 19.48], [-0.604, 6.759, 19.59], [-4.125, 0.669, 19.574], [-7.662, 1.553, 19.609], [-11.15, 2.422, 19.605], [-11.818, 0.173, 21.59], [-1.272, 4.51, 21.575], [-4.761, 5.378, 21.571], [-8.297, -0.69, 21.606], [-0.062, 1.97, 21.719], [-3.559, 2.835, 21.701], [-7.076, 3.722, 21.708], [-10.607, -2.359, 21.724], [-12.932, 2.817, 21.912], [-2.391, 0.192, 21.894], [-5.89, 1.056, 21.89], [-9.461, 1.958, 21.914], [-13.595, 0.622, 23.541], [-3.038, 4.918, 23.551], [-6.503, -1.142, 23.547], [-10.072, -0.256, 23.548]]}}, {"contact_face": "(001)", "contact_strains_percent": [5.4, -4.1], "area_angstrom2": 97.6, "formula": "Ge112Nb40Se32", "electron_barrier_eV": 0.73, "hole_barrier_eV": -0.08, "interface_energy_J_per_m2": 0.16, "k_mesh": [4, 2, 1], "largest_force_eV_per_angstrom": 0.048, "relaxation_settled": true, "thickest_mixed_layer_angstrom": 0.0, "contact_atoms": 72, "contact_atoms_over_3.6_angstrom_from_the_semiconductors": 50, "structure_from_the_learned_potential": {"lattice_angstrom": [[0.0, 6.951, 0.0], [-14.047, -3.476, 0.0], [1.551, -0.084, 41.27]], "species": ["Se", "Se", "Se", "Se", "Nb", "Nb", "Nb", "Nb", "Nb", "Nb", "Nb", "Nb", "Se", "Se", "Se", "Se", "Se", "Se", "Se", "Se", "Ge", "Ge", "Ge", "Ge", "Ge", "Ge", "Ge", "Ge", "Ge", "Ge", "Ge", "Ge", "Ge", "Ge", "Ge", "Ge", "Ge", "Ge", "Ge", "Ge", "Ge", "Ge", "Ge", "Ge", "Ge", "Ge", "Ge", "Ge", "Ge", "Ge", "Ge", "Ge", "Ge", "Ge", "Ge", "Ge", "Ge", "Ge", "Ge", "Ge", "Ge", "Ge", "Ge", "Ge", "Ge", "Ge", "Ge", "Ge", "Ge", "Ge", "Ge", "Ge", "Ge", "Ge", "Ge", "Ge", "Ge", "Ge", "Ge", "Ge", "Ge", "Ge", "Ge", "Ge", "Ge", "Ge", "Ge", "Ge", "Ge", "Ge", "Ge", "Ge", "Ge", "Ge", "Ge", "Ge", "Ge", "Ge", "Ge", "Ge", "Ge", "Ge", "Ge", "Ge", "Ge", "Ge", "Ge", "Ge", "Ge", "Ge", "Ge", "Ge", "Ge", "Ge", "Ge", "Ge", "Ge", "Ge", "Ge", "Ge", "Ge", "Ge", "Ge", "Ge", "Ge", "Ge", "Ge", "Ge", "Ge", "Ge", "Ge", "Ge", "Se", "Se", "Se", "Se", "Se", "Se", "Se", "Se", "Nb", "Nb", "Nb", "Nb", "Nb", "Nb", "Nb", "Nb", "Se", "Se", "Se", "Se", "Se", "Se", "Se", "Se", "Nb", "Nb", "Nb", "Nb", "Nb", "Nb", "Nb", "Nb", "Nb", "Nb", "Nb", "Nb", "Nb", "Nb", "Nb", "Nb", "Nb", "Nb", "Nb", "Nb", "Nb", "Nb", "Nb", "Nb", "Se", "Se", "Se", "Se"], "cartesian_positions_angstrom": [[-13.013, 2.338, -17.429], [-2.487, -0.296, -17.34], [-6.002, 0.595, -17.222], [-9.534, 1.382, -17.196], [-1.189, 4.382, -17.216], [-11.794, 0.021, -17.166], [-4.72, 5.274, -17.092], [-8.191, -0.852, -17.042], [-13.342, 1.604, -15.042], [-2.499, 5.996, -14.828], [-9.771, 0.314, -14.784], [-6.192, -0.294, -14.756], [-12.119, -0.72, -14.718], [-8.319, -1.81, -14.663], [-1.385, 3.684, -14.704], [-4.728, 4.564, -14.618], [-0.382, 0.371, -14.467], [-4.029, 1.232, -14.242], [-7.709, 1.806, -14.096], [-11.131, 2.587, -14.088], [-9.972, -0.874, -12.138], [-6.08, -1.025, -12.052], [-2.154, 5.742, -12.079], [0.006, 2.246, -11.936], [-4.019, 2.104, -11.894], [-11.988, 2.345, -11.796], [-7.982, 2.287, -11.733], [-5.964, 3.556, -11.215], [-2.028, 3.432, -11.2], [-9.988, 3.685, -11.169], [-0.112, 6.874, -11.138], [-12.018, -0.027, -11.075], [-4.06, -0.143, -10.961], [-8.023, -0.022, -10.922], [-5.987, 3.491, -8.708], [-2.021, 3.438, -8.695], [-9.999, 3.547, -8.673], [-14.04, 3.447, -8.658], [-12.051, 0.012, -8.614], [-4.016, -0.024, -8.549], [-8.027, 0.015, -8.516], [-10.045, 1.211, -7.794], [-12.037, -2.315, -7.799], [-0.03, 4.613, -7.796], [-1.99, 1.141, -7.791], [-4.001, 4.607, -7.778], [-6.007, 1.19, -7.778], [-7.986, 4.635, -7.775], [-8.027, 4.634, -5.325], [-4.013, 4.634, -5.325], [-6.02, 1.158, -5.325], [0.0, 4.634, -5.325], [-2.007, 1.158, -5.325], [-10.033, 1.158, -5.325], [-12.04, -2.317, -5.325], [-6.02, -1.158, -4.506], [-2.007, 5.793, -4.506], [-4.013, 2.317, -4.506], [-12.04, 2.317, -4.506], [0.0, 2.317, -4.506], [-8.027, 2.317, -4.506], [-10.033, -1.158, -4.506], [-6.02, -1.158, -2.048], [-2.007, 5.793, -2.048], [-4.013, 2.317, -2.048], [-12.04, 2.317, -2.048], [0.0, 2.317, -2.048], [-8.027, 2.317, -2.048], [-10.033, -1.158, -2.048], [-4.013, 0.0, -1.229], [0.0, 6.951, -1.229], [-2.007, 3.476, -1.229], [-10.033, 3.476, -1.229], [-12.04, 0.0, -1.229], [-6.02, 3.476, -1.229], [-8.027, 0.0, -1.229], [-4.013, 0.0, 1.229], [0.0, 6.951, 1.229], [-2.007, 3.476, 1.229], [-10.033, 3.476, 1.229], [-12.04, 0.0, 1.229], [-6.02, 3.476, 1.229], [-8.027, 0.0, 1.229], [-2.007, 1.158, 2.048], [-12.04, -2.317, 2.048], [0.0, 4.634, 2.048], [-8.027, 4.634, 2.048], [-10.033, 1.158, 2.048], [-4.013, 4.634, 2.048], [-6.02, 1.158, 2.048], [-2.007, 1.158, 4.506], [-12.04, -2.317, 4.506], [0.0, 4.634, 4.506], [-8.027, 4.634, 4.506], [-10.033, 1.158, 4.506], [-4.013, 4.634, 4.506], [-6.02, 1.158, 4.506], [0.0, 2.317, 5.325], [-10.033, -1.158, 5.325], [-12.04, 2.317, 5.325], [-6.02, -1.158, 5.325], [-8.027, 2.317, 5.325], [-2.007, 5.793, 5.325], [-4.013, 2.317, 5.325], [-0.013, 2.285, 7.776], [-12.081, 2.317, 7.774], [-2.023, 5.822, 7.778], [-4.032, 2.334, 7.789], [-5.991, -1.138, 7.795], [-8.032, 2.313, 7.797], [-10.023, -1.211, 7.792], [-12.04, -0.014, 8.514], [-2.005, 3.5, 8.547], [-8.018, -0.013, 8.614], [-6.029, 3.503, 8.656], [-10.068, 3.405, 8.672], [-4.004, 0.039, 8.696], [-0.035, 6.936, 8.706], [-12.042, 0.025, 10.919], [-1.957, 3.622, 10.959], [-8.047, 0.034, 11.074], [-5.912, 3.555, 11.134], [-10.083, 3.266, 11.165], [-3.998, 0.048, 11.199], [-0.057, 6.875, 11.211], [-12.087, -2.284, 11.729], [-8.084, 4.608, 11.784], [-2.003, 1.374, 11.891], [-6.029, 1.238, 11.952], [-3.866, 4.687, 12.074], [-13.984, 1.03, 12.048], [-10.094, 0.874, 12.138], [-8.931, 4.368, 14.078], [-12.355, -1.805, 14.091], [-1.989, 2.24, 14.239], [-5.639, 3.098, 14.461], [-1.294, 5.86, 14.605], [-4.633, -0.209, 14.693], [-11.751, 1.812, 14.651], [-7.944, 0.711, 14.712], [-13.879, 0.291, 14.75], [-10.301, -0.309, 14.774], [-3.523, 4.427, 14.821], [-6.716, -1.613, 15.036], [-11.877, 0.865, 17.039], [-1.29, 5.167, 17.089], [-8.264, -0.009, 17.169], [-4.832, -0.896, 17.215], [-10.53, -1.364, 17.19], [-0.017, 2.892, 17.217], [-3.526, 3.786, 17.333], [-7.054, 4.621, 17.424], [-9.6, 2.289, 17.63], [-6.046, 1.413, 17.703], [-2.566, 0.514, 17.635], [-13.113, 3.161, 17.603], [-9.013, 4.498, 19.31], [-5.427, 3.606, 19.356], [-1.927, 2.738, 19.28], [-12.468, -1.596, 19.246], [-10.134, 0.21, 19.469], [-6.616, -0.637, 19.553], [-3.078, 5.421, 19.516], [-13.642, 1.069, 19.439], [-7.832, 1.912, 19.626], [-4.263, 1.015, 19.652], [-0.768, 0.142, 19.585], [-11.343, 2.757, 19.582], [-10.684, -1.986, 21.638], [-7.174, 4.119, 21.683], [-3.702, 3.26, 21.678], [-0.205, 2.386, 21.613], [-8.379, -0.284, 21.796], [-4.873, 5.809, 21.826], [-1.389, 4.933, 21.75], [-11.896, 0.562, 21.712], [-9.502, 2.375, 21.952], [-6.046, 1.517, 22.018], [-2.54, 0.66, 21.983], [-13.086, 3.267, 21.908], [-8.918, 4.591, 23.632], [-5.401, 3.723, 23.659], [-1.905, 2.89, 23.625], [-12.466, -1.485, 23.56]]}, "structure_relaxed_in_r2scan": {"lattice_angstrom": [[0.0, 6.951, 0.0], [-14.047, -3.476, 0.0], [1.557, -0.118, 41.214]], "species": ["Se", "Se", "Se", "Se", "Nb", "Nb", "Nb", "Nb", "Nb", "Nb", "Nb", "Nb", "Se", "Se", "Se", "Se", "Se", "Se", "Se", "Se", "Ge", "Ge", "Ge", "Ge", "Ge", "Ge", "Ge", "Ge", "Ge", "Ge", "Ge", "Ge", "Ge", "Ge", "Ge", "Ge", "Ge", "Ge", "Ge", "Ge", "Ge", "Ge", "Ge", "Ge", "Ge", "Ge", "Ge", "Ge", "Ge", "Ge", "Ge", "Ge", "Ge", "Ge", "Ge", "Ge", "Ge", "Ge", "Ge", "Ge", "Ge", "Ge", "Ge", "Ge", "Ge", "Ge", "Ge", "Ge", "Ge", "Ge", "Ge", "Ge", "Ge", "Ge", "Ge", "Ge", "Ge", "Ge", "Ge", "Ge", "Ge", "Ge", "Ge", "Ge", "Ge", "Ge", "Ge", "Ge", "Ge", "Ge", "Ge", "Ge", "Ge", "Ge", "Ge", "Ge", "Ge", "Ge", "Ge", "Ge", "Ge", "Ge", "Ge", "Ge", "Ge", "Ge", "Ge", "Ge", "Ge", "Ge", "Ge", "Ge", "Ge", "Ge", "Ge", "Ge", "Ge", "Ge", "Ge", "Ge", "Ge", "Ge", "Ge", "Ge", "Ge", "Ge", "Ge", "Ge", "Ge", "Ge", "Ge", "Ge", "Se", "Se", "Se", "Se", "Se", "Se", "Se", "Se", "Nb", "Nb", "Nb", "Nb", "Nb", "Nb", "Nb", "Nb", "Se", "Se", "Se", "Se", "Se", "Se", "Se", "Se", "Nb", "Nb", "Nb", "Nb", "Nb", "Nb", "Nb", "Nb", "Nb", "Nb", "Nb", "Nb", "Nb", "Nb", "Nb", "Nb", "Nb", "Nb", "Nb", "Nb", "Nb", "Nb", "Nb", "Nb", "Se", "Se", "Se", "Se"], "cartesian_positions_angstrom": [[-13.007, 2.324, -17.41], [-2.49, -0.292, -17.345], [-6.001, 0.592, -17.234], [-9.538, 1.368, -17.205], [-1.193, 4.367, -17.181], [-11.813, -0.007, -17.137], [-4.718, 5.272, -17.072], [-8.188, -0.87, -17.032], [-13.294, 1.503, -15.032], [-2.568, 5.964, -14.84], [-9.78, 0.266, -14.735], [-6.17, -0.328, -14.729], [-12.111, -0.806, -14.678], [-8.315, -1.824, -14.643], [-1.396, 3.68, -14.653], [-4.753, 4.522, -14.583], [-0.403, 0.275, -14.454], [-4.051, 1.225, -14.217], [-7.731, 1.769, -14.076], [-11.154, 2.554, -14.054], [-9.985, -0.869, -12.117], [-6.113, -1.0, -12.046], [-2.232, 5.794, -12.095], [-0.027, 2.333, -11.581], [-4.068, 2.124, -11.835], [-11.997, 2.408, -11.731], [-8.017, 2.295, -11.693], [-6.006, 3.581, -11.204], [-2.111, 3.504, -11.165], [-9.987, 3.711, -11.139], [-0.154, 6.877, -11.169], [-11.983, 0.034, -11.038], [-4.113, -0.122, -10.926], [-8.045, -0.018, -10.9], [-5.996, 3.499, -8.689], [-2.018, 3.463, -8.64], [-9.995, 3.548, -8.648], [-14.048, 3.471, -8.649], [-12.05, 0.017, -8.563], [-4.025, -0.007, -8.519], [-8.025, 0.016, -8.498], [-10.034, 1.21, -7.789], [-12.035, -2.323, -7.799], [-0.022, 4.634, -7.794], [-1.996, 1.15, -7.789], [-4.017, 4.617, -7.775], [-6.016, 1.197, -7.769], [-7.989, 4.635, -7.769], [-8.027, 4.634, -5.325], [-4.013, 4.634, -5.325], [-6.02, 1.158, -5.325], [0.0, 4.634, -5.325], [-2.007, 1.158, -5.325], [-10.033, 1.158, -5.325], [-12.04, -2.317, -5.325], [-6.02, -1.158, -4.506], [-2.007, 5.793, -4.506], [-4.013, 2.317, -4.506], [-12.04, 2.317, -4.506], [0.0, 2.317, -4.506], [-8.027, 2.317, -4.506], [-10.033, -1.158, -4.506], [-6.02, -1.158, -2.048], [-2.007, 5.793, -2.048], [-4.013, 2.317, -2.048], [-12.04, 2.317, -2.048], [0.0, 2.317, -2.048], [-8.027, 2.317, -2.048], [-10.033, -1.158, -2.048], [-4.013, 0.0, -1.229], [0.0, 6.951, -1.229], [-2.007, 3.476, -1.229], [-10.033, 3.476, -1.229], [-12.04, 0.0, -1.229], [-6.02, 3.476, -1.229], [-8.027, 0.0, -1.229], [-4.013, 0.0, 1.229], [0.0, 6.951, 1.229], [-2.007, 3.476, 1.229], [-10.033, 3.476, 1.229], [-12.04, 0.0, 1.229], [-6.02, 3.476, 1.229], [-8.027, 0.0, 1.229], [-2.007, 1.158, 2.048], [-12.04, -2.317, 2.048], [0.0, 4.634, 2.048], [-8.027, 4.634, 2.048], [-10.033, 1.158, 2.048], [-4.013, 4.634, 2.048], [-6.02, 1.158, 2.048], [-2.007, 1.158, 4.506], [-12.04, -2.317, 4.506], [0.0, 4.634, 4.506], [-8.027, 4.634, 4.506], [-10.033, 1.158, 4.506], [-4.013, 4.634, 4.506], [-6.02, 1.158, 4.506], [0.0, 2.317, 5.325], [-10.033, -1.158, 5.325], [-12.04, 2.317, 5.325], [-6.02, -1.158, 5.325], [-8.027, 2.317, 5.325], [-2.007, 5.793, 5.325], [-4.013, 2.317, 5.325], [-0.004, 2.281, 7.77], [-12.078, 2.318, 7.77], [-2.003, 5.813, 7.776], [-4.024, 2.329, 7.79], [-5.998, -1.156, 7.795], [-8.032, 2.326, 7.8], [-10.033, -1.208, 7.79], [-12.042, -0.014, 8.5], [-1.994, 3.486, 8.521], [-8.017, -0.014, 8.565], [-6.019, 3.482, 8.652], [-10.072, 3.406, 8.651], [-4.003, 0.016, 8.641], [-0.024, 6.931, 8.691], [-12.023, 0.021, 10.902], [-1.908, 3.602, 10.928], [-8.085, -0.031, 11.039], [-5.867, 3.554, 11.173], [-10.082, 3.244, 11.142], [-3.91, -0.024, 11.167], [-0.015, 6.85, 11.207], [-12.052, -2.291, 11.697], [-8.072, 4.546, 11.735], [-1.953, 1.356, 11.838], [-5.995, 1.147, 11.585], [-3.79, 4.637, 12.096], [-13.955, 1.004, 12.049], [-10.083, 0.872, 12.119], [-8.915, 4.403, 14.059], [-12.338, -1.763, 14.081], [-1.972, 2.258, 14.222], [-5.619, 3.209, 14.461], [-1.268, 5.912, 14.583], [-4.627, -0.197, 14.654], [-11.754, 1.831, 14.643], [-7.958, 0.814, 14.678], [-13.898, 0.336, 14.732], [-10.29, -0.259, 14.738], [-3.454, 4.47, 14.842], [-6.776, -1.495, 15.036], [-11.882, 0.882, 17.035], [-1.302, 5.167, 17.075], [-8.255, 0.02, 17.14], [-4.83, -0.878, 17.184], [-10.531, -1.354, 17.21], [-0.021, 2.896, 17.239], [-3.532, 3.782, 17.349], [-7.062, 4.641, 17.415], [-9.612, 2.296, 17.632], [-6.051, 1.426, 17.679], [-2.567, 0.521, 17.633], [-13.122, 3.156, 17.601], [-9.003, 4.517, 19.309], [-5.422, 3.622, 19.345], [-1.921, 2.75, 19.298], [-12.449, -1.585, 19.26], [-10.137, 0.201, 19.471], [-6.617, -0.647, 19.534], [-3.087, 5.408, 19.504], [-13.637, 1.051, 19.444], [-7.847, 1.886, 19.613], [-4.284, 0.99, 19.637], [-0.784, 0.118, 19.587], [-11.356, 2.735, 19.584], [-10.664, -1.988, 21.604], [-7.156, 4.114, 21.633], [-3.681, 3.256, 21.63], [-0.181, 2.383, 21.579], [-8.375, -0.304, 21.746], [-4.874, 5.797, 21.773], [-1.378, 4.916, 21.713], [-11.895, 0.545, 21.683], [-9.509, 2.331, 21.909], [-6.062, 1.482, 21.959], [-2.545, 0.622, 21.92], [-13.089, 3.226, 21.873], [-8.9, 4.55, 23.584], [-5.39, 3.69, 23.615], [-1.898, 2.849, 23.582], [-12.461, -1.531, 23.537]]}}], "notes_on_the_results": {"notes": ["at hole barriers under 0.02 eV the Fermi level is inside r²SCAN's own valence band, whose holes may hold the barrier up", "the search could add or remove atoms at the chemical potentials given, as if from a reservoir, and the interface energy includes what that gained; had the two crystals been their only source, with pure elements left over, the same cells would give 1.12 J/m², or less if those elements reacted in turn"]}, "run_times": ["structure search with the learned potential PET-MAD, 3 runs (184 atoms): 908 to 931 s each on 16 vCPUs (AMD EPYC).", "r²SCAN relaxation in our DFT code, 3 runs (184 atoms): 229 to 342 s each on 60 vCPUs (AMD EPYC, Intel Xeon).", "r²SCAN single point in our DFT code (184 atoms): 602 s on 60 vCPUs (Intel Xeon).", "r²SCAN single point in our DFT code, 2 runs (184 atoms): 113 to 153 s each on 60 vCPUs (AMD EPYC, Intel Xeon)."]}